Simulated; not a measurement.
{"formula": "La2MnRh3Sb4", "space_group": "P-4m2", "property": "plasma frequency and Fermi velocity", "method": {"name": "r²SCAN", "program": "Our DFT code and BoltzTraP2 26.3.1", "known_error": "In our tests on 28 metals, its plasma frequencies missed the measured ones by 13% in the median and were mostly too high, most of all in the magnets Fe and FeSn, at 1.7 and 2.6 times the measured."}, "notes": ["BoltzTraP2 interpolated the bands from 228 irreducible k-points. The sums over the Fermi surface are at 300 K, without spin–orbit coupling. The plasma frequency is Drude's, unscreened. All electrons are taken to have one mean free path λ, which isn't calculated. Correlations that make electrons heavier are left out.", "These are the figures of the magnetic order that is given, and can change much with that order.", "The remaining notes are on the crystal's structure and ground state.", "r²SCAN can give a metal moments that are too large, or that the real one lacks, and can choose the wrong order."], "structure": {"cell": {"a": 4.56, "c": 10.695}, "sites": [["La", "2g", 0, 0.5, 0.2535], ["Mn", "1a", 0, 0, 0], ["Rh", "1b", 0.5, 0.5, 0], ["Rh", "2g", 0, 0.5, 0.6183], ["Sb", "1c", 0.5, 0.5, 0.5], ["Sb", "1d", 0, 0, 0.5], ["Sb", "2g", 0, 0.5, 0.8633]], "relaxed_in": "r²SCAN", "starting_structure": "a calculated one from the Alexandria database"}, "values": {"plasma_frequency_eV": 3.38, "rms_fermi_velocity_1e5_m_per_s": 4.72, "resistivity_times_mean_free_path_1e-16_ohm_m2": 22.3, "lowest_plasma_frequency_eV": 1.83, "highest_plasma_frequency_eV": 3.94, "resistivity_times_mean_free_path_along_best_axis_1e-16_ohm_m2": 16.8, "resistivity_times_mean_free_path_along_worst_axis_1e-16_ohm_m2": 63.6, "spin_polarisation_of_current_percent": 20}, "ground_state": {"method": "r²SCAN", "program": "our DFT code", "energy_above_hull_meV_per_atom": 47, "magnetic_order": "ferromagnetic"}, "repeats": [{"of": "a sum over the Fermi surface", "report": ["Fermi surface at 300 K, on the structure that our DFT code relaxed, by BoltzTraP2 on VASP's bands in r²SCAN without spin–orbit coupling.", "The plasma frequency is 3.94 eV in the ab plane and 1.84 along c, with a root mean square of 3.39. The root-mean-square velocity is 4.72 × 10⁵ m/s.", "With one mean free path for all electrons, the resistivity times that path is 16.8 × 10⁻¹⁶ Ω m² in the ab plane and 62.8 along c, with a harmonic mean of 22.2.", "The mean plasma frequency is 2.63 eV for the majority spin and 2.14 eV for the minority spin, which add in squares. In this sum the two have 0.19 and 0.25 states per eV and atom, with root-mean-square velocities of 5.59 and 3.95 × 10⁵ m/s. With one relaxation time, the current's spin polarisation is 20%, in favour of the majority spin.", "Each run chooses its own uniform k-mesh, which here has 2,352 points, so part of any difference from another run may be the mesh's."], "run_times": {"this_calculation": ["BoltzTraP2, band interpolation and Boltzmann transport, 3 runs (10 atoms, 11 bands): from 4 s (40 irreducible k-points) to 6 s (228 irreducible k-points) on 4 vCPUs (AMD EPYC), summing to 14 s."]}}], "notes_on_the_results": {"notes": ["The plasma frequency is 3.94 eV in the ab plane and 1.83 along c, with a root mean square of 3.38.", "The resistivity times λ is 16.8 × 10⁻¹⁶ Ω m² in the ab plane and 63.6 along c, with a harmonic mean of 22.3.", "The mean plasma frequency is 2.63 eV for the majority spin and 2.14 eV for the minority spin, which add in squares. In these sums the two spins have 0.19 and 0.25 states per eV and atom, with root-mean-square velocities of 5.58 and 3.95 × 10⁵ m/s. With one relaxation time, the current's spin polarisation is 20%, in favour of the majority spin."]}, "run_times": {"this_property": ["Our DFT code, r²SCAN single point with band energies, 5 runs (10 atoms, 512 k-points, spin-polarised): from 17 s (bands at 40 k-points) to 75 s (bands at 320 k-points) on 16 vCPUs (AMD EPYC), summing to 4.0 min.", "BoltzTraP2, band interpolation and Boltzmann transport, 3 runs (10 atoms, 11 bands): from 4 s (228 irreducible k-points) to 7 s (40 irreducible k-points) on 4 vCPUs, summing to 17 s.", "Together these used 66 vCPU-minutes."]}}